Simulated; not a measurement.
{"formula": "YHfTiIr2", "space_group": "I-4m2", "property": "orbital make-up of the electronic states", "method": {"name": "r²SCAN, with Löwdin's projections of the states", "program": "our DFT code", "known_error": "In our tests on 61 crystals, our DFT code and VASP agreed within 0.05 eV on a centre and 1 point on a share nine times in ten, but another choice of orbitals often changes a share by 10 to 60% of itself, and typically moves a centre by 0.1 eV, or by 0.3 for an early metal's d and 0.7 for a metal's p."}, "notes": ["Our DFT code projects the states on free atoms' orbitals, made orthogonal by Löwdin's method, and our own script averages over energy, so counts and shares are approximate.", "A shell's centre is the mean energy of the middle 80% of its filled states, over all its element's atoms, and its marks are the means around their 10% and 90% points. Its count includes its share of the bonds, so a formally empty shell has one too.", "Energies are from the Fermi level, and states are counted down to −12 eV, or −17 for Y 4d, Hf 5d and Ti 3d. A shell may have gaps between its marks, so its centre is a mean and needn't be a level. Weight in a distant band can pull a mark far out, and the centre too.", "Densities of states are of both spins, and are converged to about 5%, except beside narrow peaks and in dips. Those at the Fermi level are averaged over about 0.1 eV, so beside a steep edge they take in its tail.", "The rest of the states lies in shells that aren't named, such as most elements' outer s, or in no orbital, as between the atoms. Most metals' empty p shells aren't projected on, so their neighbours' counts and shares take in part of that weight.", "The d shell of Y is wide enough to take in part of the neighbours' states, so its weight in the filled states and at the Fermi level can be too high.", "These states are calculated without spin–orbit coupling, which would split Hf 5d and Ir 5d."], "values": {"filled_shells": {"Y 4d": {"electrons_per_atom": 1.8, "centre_eV": -2.39, "lower_mark_eV": -4.7, "upper_mark_eV": -0.2}, "Hf 5d": {"electrons_per_atom": 3.1, "centre_eV": -2.61, "lower_mark_eV": -4.4, "upper_mark_eV": -0.3}, "Ti 3d": {"electrons_per_atom": 2.8, "centre_eV": -2.03, "lower_mark_eV": -4.1, "upper_mark_eV": -0.2}, "Ir 5d": {"electrons_per_atom": 8.0, "centre_eV": -3.25, "lower_mark_eV": -4.4, "upper_mark_eV": -1.8}}, "states_at_the_fermi_level_per_eV_per_atom": 0.87, "mean_states_per_eV_per_atom_in_ranges_from_the_fermi_level": {"−1.5 to 0 eV": 0.61, "−0.3 to 0 eV": 0.96, "0 to 0.3 eV": 0.82, "0 to 1.5 eV": 0.8}, "shares_at_the_fermi_level_percent": {"Ti 3d": 28, "Y 4d": 26, "Hf 5d": 19, "Ir 5d": 9, "the rest": 18}, "states_at_the_fermi_level_per_eV_per_atom_of_its_element": {"Y 4d": 1.11, "Hf 5d": 0.81, "Ti 3d": 1.22, "Ir 5d": 0.2}}, "structure": {"cell": {"a": 4.333, "c": 10.893}, "sites": [["Y", "2a", 0, 0, 0], ["Hf", "2c", 0, 0.5, 0.25], ["Ti", "2d", 0, 0.5, 0.75], ["Ir", "4e", 0, 0, 0.3833]], "relaxed_in": "r²SCAN", "starting_structure": "a calculated one from the Alexandria database"}, "ground_state": {"method": "r²SCAN", "program": "our DFT code", "energy_above_hull_meV_per_atom": 45, "magnetic_order": "none"}, "notes_on_the_results": {"notes": ["Within 1.5 eV of the Fermi level the density of states, per eV and atom and averaged over about 0.1 eV, is highest (1.32) at +1.30 eV. Within 1.5 eV of the Fermi level it is lowest (0.42) at −0.80 eV."]}, "run_times": {"this_property": ["Our DFT code, r²SCAN single point with density of states (5 atoms, 9×9×9 k-mesh, 16×16×16 k-mesh for the density of states): 2.5 min on 4 vCPUs (Intel Xeon)."]}}